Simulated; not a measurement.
{"formula": "K2SrNpF8", "space_group": "Pmmm", "property": "band gap", "method": {"name": "HSE06, without phonons or spin–orbit coupling", "program": "dft", "known_error": "We have no test on such magnets, and in our tests on four magnetic dioxides of actinides HSE06 missed the measured gap by 0.3 eV on average."}, "notes": ["Spin–orbit coupling, which is left out, splits a partly filled f shell, and may change this gap markedly.", "Coordinates of k are in the reciprocal axes of the conventional cell.", "The remaining notes are on the crystal's structure and ground state.", "A partly filled 5f shell has several states in r²SCAN, and a calculation can end in one that is up to 0.1 eV per atom above the lowest, with another gap and another ranking of the magnetic orders.", "The ground state's moments on neptunium are the spins alone, without the orbital moments that spin–orbit coupling brings. The real moments on neptunium, and their order, may be quite different, or they may vanish.", "r²SCAN puts the filled 5f levels of neptunium too high and the empty ones too low, so the real gap may be much wider than r²SCAN's, as it was by 1.5 to 2 eV in our tests of three dioxides.", "r²SCAN can choose the wrong magnetic order, or give one to a crystal that really has none."], "caution": "The crystal's structure or ground state is in some doubt; see the notes after the results.", "values": {"band_gap_eV": 3.99, "gap_type": "direct", "valence_top_at": "zone-boundary point k = (0.5, 0.5, 0)", "conduction_bottom_at": "zone-boundary point k = (0.5, 0.5, 0)", "least_direct_gap_eV": 3.99, "band_gap_with_spin_orbit_eV": null}, "structure": {"cell": {"a": 4.004, "b": 6.176, "c": 8.128}, "sites": [["K", "2q", 0, 0, 0.2416], ["Sr", "1f", 0.5, 0.5, 0], ["Np", "1h", 0.5, 0.5, 0.5], ["F", "2m", 0, 0.2712, 0], ["F", "2n", 0, 0.299, 0.5], ["F", "4v", 0.5, 0.2864, 0.2821]], "relaxed_in": "r²SCAN", "starting_structure": "a calculated one from the Alexandria database"}, "ground_state": {"method": "r²SCAN", "program": "dft", "energy_above_hull_meV_per_atom": 32, "band_gap_eV": 1.6, "band_gap_with_spin_orbit_eV": 1.55, "magnetic_order": "ferromagnetic", "kind_of_order_is_decided_in_this_method": false}, "notes_on_the_results": {"notes": ["Both edges belong to the majority spin.", "The valence bands are as high at the zone-boundary point k = (0.5, 0, 0), to within 0.01 eV.", "HSE06 with spin–orbit coupling isn't set up here for magnets. The change that the coupling makes in r²SCAN would leave a gap of 3.94 eV, but what it does to this partly filled shell there needn't hold in HSE06.", "The remaining notes are on the crystal's structure and ground state.", "The magnetic order is undecided, since the lowest states are too close to rank with confidence."]}, "run_times": {"this_property": ["HSE06 single point, 2 runs (12 atoms, 32 k-points, spin-polarised): 81 to 86 s each on 16 vCPUs (Intel Xeon).", "PBEsol+U single point, 2 runs (12 atoms, 18 k-points, spin-polarised): 14 to 16 s each on 4 vCPUs (Intel Xeon).", "PBEsol+U search for the lowest filling of the orbitals (12 atoms, 18 k-points, spin-polarised, light settings): 54 s on 4 vCPUs (Intel Xeon).", "Together these used 50 vCPU-minutes."]}}